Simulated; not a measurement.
{"formula": "Zr6CN3", "space_group": "R3", "property": "optical response and colour of a metal", "method": {"name": "r²SCAN", "program": "dft", "known_error": "In our tests on 21 metals, its reflectance near 633 nm missed the measured one by 4 percentage points in the median, but by 19 to 28 in copper, TiN and AuAl₂, and in an earlier test by 38 in VN."}, "notes": ["The spectrum is that of independent particles, without local fields or spin–orbit coupling. The free electrons' damping isn't calculated, but taken as 0.1 eV. The transitions between bands are smeared by 0.1 eV, and their lifetimes, which would smooth peaks and dips, are left out.", "A reflectance is a flat surface's at normal incidence, and the colour is that of its mirror reflection in daylight. They and ε are means over polarisations. The film is free-standing and has that mean ε, and the sunlight is AM1.5G. The sphere is far smaller than the wavelength, and a value for a range is a mean over photon energy.", "The lowest plasmon is taken as the first energy at which ε₁ rises through zero with an ε₂ under 2, or under 5 if that zero is sharp. The strongest peak of energy loss can lie far higher. Over 8 eV ε₁ often grazes zero, so the plasmon can be many eV wide, and another zero could have counted. Its energy hasn't been tested against measurement."], "values": {"unscreened_plasma_energy_of_free_electrons_eV": 2.58, "polarisation_of_plasmon_and_onset": "none, as they are those of the mean ε", "lowest_plasmon_eV": 14.61, "interband_onset_eV": null, "reflectance_percent": {"450 nm": 40, "550 nm": 39, "633 nm": 43, "650 nm": 43}, "permittivity_at_633_nm": {"ε1": 2.0, "ε2": 12}, "interband_ε2": {"0.5 eV": 55, "0.75 eV": 33, "1 eV": 26, "1.25 eV": 24, "1.5 eV": 16, "2 eV": 12, "3 eV": 11, "5 eV": 9.3}, "colour_CIELAB": {"L*": 69, "a*": 2, "b*": 0, "C*": 2}, "sunlight_absorbed_by_an_opaque_piece_percent": 50, "daylight_through_a_10_nm_film_percent": 37, "width_of_hyperbolic_range_eV": 0.0, "absorption_of_a_small_sphere_in_water_um2_per_um3": {"400 to 700 nm": 16, "700 to 1350 nm": 7.7}, "mean_interband_ε2_from_800_to_2500_nm": 28}, "structure": {"cell": {"a": 5.675, "c": 15.818}, "sites": [["Zr", "9b", 0.0003, 0.674, 0], ["Zr", "9b", 0.0043, 0.3251, 0.4993], ["C", "3a", 0, 0, 0.0893], ["N", "3a", 0, 0, 0.4106], ["N", "3a", 0, 0, 0.588], ["N", "3a", 0, 0, 0.911]], "relaxed_in": "r²SCAN", "starting_structure": "a calculated one from the Alexandria database"}, "ground_state": {"method": "r²SCAN", "program": "dft", "energy_above_hull_meV_per_atom": 86, "magnetic_order": "none"}, "notes_on_the_results": {"notes": ["The free electrons' plasma energy is 2.58 eV (2.6 across c and 2.5 along c). The mean ε₁ first rises through zero at 1.66 eV, but with an ε₂ of 13 that is too damped to count as a plasmon. The lowest zero that is sharp, or has little loss, is the plasmon at 14.61 eV.", "Up to 8 eV, the mean ε₂ of the transitions between bands has a local peak of 9.9 at 5.4 eV. It is already over 1 at 0.3 eV, the lowest energy that is looked at, so no onset is given. A clear window, in which it stays under 1 just above the plasmon, is looked for only where the plasmon lies under 5 eV.", "At 633 nm, depending on the polarisation, it reflects 42% across c and 45% along c, a contrast of 3 points.", "Between 0.5 and 5 eV, a small sphere of it in water absorbs with its most prominent peak at 4.12 eV, where its cross-section for each volume is 41 μm² per μm³ and ε is −0.03 + 6.0i for the polarisation that absorbs most. The sphere's plasmon needs ε₁ near −3.5 and a small ε₂.", "From 5.73 eV to 6.37 eV, ε₁ is negative for one polarisation and positive for another, and that is the widest of several such stretches. But to count as hyperbolic it has to be larger in size than ε₂ in both, and no such range is 0.05 eV wide. Within that stretch it comes nearest at 6.00 eV, where ε is −0.68 + 8.3i across c and 0.65 + 8.1i along c."]}, "run_times": {"this_property": ["r²SCAN single point with independent-particle optics (10 atoms, 432 k-points, 76 empty bands): 51 min on 4 vCPUs (AMD EPYC)."]}}